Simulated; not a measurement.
{"formula": "Nb2Cr2C3", "space_group": "C2/m", "property": "magnetocrystalline anisotropy and orbital moments", "method": {"name": "r²SCAN with spin–orbit coupling, in the projected form, by second variation, summed by tetrahedra", "program": "dft", "known_error": "On 20 ferromagnetic metals in our tests, given their measured structures and orders, it had the measured easy direction for 16 and the anisotropy constant within a factor of two for 10, but another order can reverse its sign. r²SCAN has no unique form for spins that can tilt. On 60 random magnets with small cells, in the DFT code but with smearing, older PAW data and coarser k-meshes, the spin–orbit part in its multicollinear form, which we trust less, differed from the projected form's by a median of 21%, and had the other sign for 6. In the projected form, second variation came within 10% of self-consistent runs for 56 of the 58 of those that had both."}, "notes": ["In the calculated order, spins are opposed in all of the Cr–Cr pairs at 2.64 Å and in none at 3.09 Å. The real crystal's pattern can be another.", "The anisotropy is for 0 K, and includes the dipolar energy. We haven't tested the orbital moments against measurements.", "An element's sites are numbered as they come in the structure.", "The remaining notes are on the crystal's structure and ground state.", "r²SCAN can give a metal moments that are too large, or that the real one lacks, and can choose the wrong order."], "values": {"anisotropy_constant_MJ_per_m3": 0.28, "anisotropy_energy_meV_per_magnetic_atom": 0.067, "easy_axis": "[0.18 0 1]", "hard_axis": "[1 0 −0.11]", "direction_is_clear_of_the_k_point_error": true, "orbital_moments_μB": {"spins along [0.18 0 1]": {"Nb": -0.005, "Cr": 0.005}, "spins along b": {"Nb": 0.004, "Cr": 0.002}}}, "structure": {"cell": {"a": 10.358, "b": 3.085, "c": 5.13, "beta": 108.28}, "sites": [["Nb", "4i", 0.387, 0, 0.1561], ["Cr", "4i", 0.1542, 0, 0.3408], ["C", "2a", 0, 0, 0], ["C", "4i", 0.2456, 0, 0.7432]], "relaxed_in": "r²SCAN", "starting_structure": "a calculated one from the Alexandria database"}, "ground_state": {"method": "r²SCAN", "program": "dft", "energy_above_hull_meV_per_atom": 0, "magnetic_order": "antiferromagnetic"}, "notes_on_the_results": {"notes": ["Spin–orbit coupling is added to the collinear state by second variation. In r²SCAN the spin moments within atomic spheres are Nb ±0.04, Cr ±1.20, C1 ±0.07, C2 ±0.03 μB.", "The easiest direction is [0.18 0 1]. Spins along b cost 0.067 meV per magnetic atom more, and along [1 0 −0.11], the hardest, 0.111. The barrier between the first two is K = 0.278 MJ/m³, to within about 0.005 from the k-points and how they are summed.", "In meV per magnetic atom, the energy along b less that along [0.18 0 1] is made of +0.074 from spin–orbit coupling in second variation with smearing, +0.001 from removing the smearing and −0.007 from the dipolar fields between the atoms (without a sample's shape). Half the change in each element's spin–orbit energy is Nb +0.042, Cr +0.030, C +0.001. That splits what two elements cause together equally between them, and would add up to the first part if second order were exact.", "Orbital moments are means over a site's atoms, projected on orthogonalised (Löwdin) atomic orbitals, in second variation, and positive where parallel to the atom's spin.", "The dipolar part is summed over the spin density of the run without spin–orbit coupling. It leaves out each atom's field on itself, taking an atom to be all the points that lie nearest to it. With touching spheres as the atoms, it would be −0.008 meV per magnetic atom, in place of −0.007.", "In its projected form, r²SCAN sees the spin density only along the direction that is being tested, so a tilt of the spins away from that direction has no exchange field.", "The finest k-mesh has 2,240 points. The directions' energies are summed on it by tetrahedra, which have no smearing but converge more slowly with the k-mesh. The density, the spin and orbital moments and the elements' shares have a Gaussian smearing of 0.1 eV. The PAW data and the cutoff, of 528 eV, are the defaults of the DFT code."]}, "run_times": {"this_property": ["r²SCAN single point (14 atoms, 280 k-points, spin-polarised): 11 s on 8 vCPUs (Intel Xeon).", "NumPy and SciPy, dipolar sum over the spin density: 2 s on 8 vCPUs (Intel Xeon).", "r²SCAN single point with force-theorem magnetic anisotropy, continued from the converged state (14 atoms, 280 k-points, 2,240-point k-mesh for the non-self-consistent bands, spin-polarised): 2.9 min on 8 vCPUs (Intel Xeon).", "Together these used 25 vCPU-minutes."]}}